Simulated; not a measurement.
{"series": "A molecule breaks one of a surface atom's bonds (the etchant: H₂O; the surface: Si(100)-(2×1), with one OH and one H on each dimer, and every OH on the same side of the row; the site: 1; the bond: to *SiH (a dimer bond); the atom's end groups: (OH); the atom's bonds to the solid: 3)", "what_changes": "the proton's relay", "about": "These values are gathered from the members' own records, and the series may have further members that aren't given here. A pair of members is compared in the methods that have both. The methods disagree on it if two put it in opposite orders, each by more than any stated margin, and it's otherwise too close to tell if one is within that margin. Signs are counted likewise. A percentage is null where the mean size is within the margin. Agreement between methods doesn't show that they're right.", "quantities": [{"quantity": "the barrier from the lowest earlier minimum on the surface to the saddle, in eV", "methods_and_checks": ["Plane-wave PAW DFT on slabs in the DFT code, with no zero-point terms. A learned potential proposed the structures, r²SCAN+rVV10 converged them, and any other method is a single point on those. Where 17 saddles from the same search were set against experiments, mostly for small molecules on silicon and metals, r²SCAN+rVV10's energy from the gas was off by 0.38 eV on average (70% of their mean size), and too low in 16. Against seven measured activation energies of eliminations from silanes, halodisilanes and germanes in the gas, r²SCAN+rVV10 with zero-point terms was off by 0.18 eV on average (8%), and missed our mark on the changes between like reactions (0.28 eV off, or about 100% of their mean size). On those molecules ωB97M-V (7%) and CCSD(T) (5%) met our marks. The highest step of one atom's removal didn't predict the measured activation energies of eight whole etches of Si and SiO₂, and missed our mark. Three of those, all by halogens or their atoms, had a stage for which no path to a stable product was found, and the other five were off by 0.8 eV on average (about 80%). RPBE has no dispersion term, so can put a state that dispersion binds, as it does a large adsorbed molecule, far too high. The methods' agreement is therefore also counted without it. A value “on a cluster” is a hybrid's on the slab, corrected to the named method on a cluster that is cut from it, and so isn't independent of that hybrid's."], "members": [{"member": "H₂O", "note": "Its own record lists a doubt.", "r²SCAN+rVV10": 1.67, "CCSD(T) on a cluster": 1.84, "HSE06-D3(BJ)": 1.72, "rev-vdW-DF2": 1.67, "RPBE": 2.04, "ωB97M-V": 1.71}, {"member": "none", "r²SCAN+rVV10": 1.45, "CCSD(T) on a cluster": 1.62, "HSE06-D3(BJ)": 1.48, "rev-vdW-DF2": 1.42, "RPBE": 1.72, "ωB97M-V": 1.52}], "agreement": {"margin": 0.03, "all methods but CCSD(T) on a cluster and RPBE": {"on_each_member's_sign": {"agree": 2, "disagree": 0}, "on_each_pair's_order": {"agree": 1, "disagree": 0}}, "all methods": {"on_each_member's_sign": {"agree": 2, "disagree": 0}, "on_each_pair's_order": {"agree": 1, "disagree": 0}}, "HSE06-D3(BJ) against r²SCAN+rVV10": {"on_each_member's_sign": {"agree": 2, "disagree": 0}, "on_each_pair's_order": {"agree": 1, "disagree": 0}, "mean_difference": 0.04, "mean_absolute_difference_as_percent_of_the_mean_size": 2.6, "mean_absolute_difference_in_changes_between_members_as_percent_of_their_mean_size": 9.1}, "rev-vdW-DF2 against r²SCAN+rVV10": {"on_each_member's_sign": {"agree": 2, "disagree": 0}, "on_each_pair's_order": {"agree": 1, "disagree": 0}, "mean_difference": -0.015, "mean_absolute_difference_as_percent_of_the_mean_size": 1.0, "mean_absolute_difference_in_changes_between_members_as_percent_of_their_mean_size": 13.6}, "ωB97M-V against r²SCAN+rVV10": {"on_each_member's_sign": {"agree": 2, "disagree": 0}, "on_each_pair's_order": {"agree": 1, "disagree": 0}, "mean_difference": 0.055, "mean_absolute_difference_as_percent_of_the_mean_size": 3.5, "mean_absolute_difference_in_changes_between_members_as_percent_of_their_mean_size": 13.6}, "CCSD(T) on a cluster against r²SCAN+rVV10": {"on_each_member's_sign": {"agree": 2, "disagree": 0}, "on_each_pair's_order": {"agree": 1, "disagree": 0}, "mean_difference": 0.17, "mean_absolute_difference_as_percent_of_the_mean_size": 10.9, "mean_absolute_difference_in_changes_between_members_as_percent_of_their_mean_size": 0.0}, "RPBE against r²SCAN+rVV10": {"on_each_member's_sign": {"agree": 2, "disagree": 0}, "on_each_pair's_order": {"agree": 1, "disagree": 0}, "mean_difference": 0.32, "mean_absolute_difference_as_percent_of_the_mean_size": 20.5, "mean_absolute_difference_in_changes_between_members_as_percent_of_their_mean_size": 45.5}}}, {"quantity": "the largest rise on the whole way from the reactants to the products, any desorption included, in eV", "methods_and_checks": ["Plane-wave PAW DFT on slabs in the DFT code, with no zero-point terms. A learned potential proposed the structures, r²SCAN+rVV10 converged them, and any other method is a single point on those. Where 17 saddles from the same search were set against experiments, mostly for small molecules on silicon and metals, r²SCAN+rVV10's energy from the gas was off by 0.38 eV on average (70% of their mean size), and too low in 16. Against seven measured activation energies of eliminations from silanes, halodisilanes and germanes in the gas, r²SCAN+rVV10 with zero-point terms was off by 0.18 eV on average (8%), and missed our mark on the changes between like reactions (0.28 eV off, or about 100% of their mean size). On those molecules ωB97M-V (7%) and CCSD(T) (5%) met our marks. The highest step of one atom's removal didn't predict the measured activation energies of eight whole etches of Si and SiO₂, and missed our mark. Three of those, all by halogens or their atoms, had a stage for which no path to a stable product was found, and the other five were off by 0.8 eV on average (about 80%). RPBE has no dispersion term, so can put a state that dispersion binds, as it does a large adsorbed molecule, far too high. The methods' agreement is therefore also counted without it. A value “on a cluster” is a hybrid's on the slab, corrected to the named method on a cluster that is cut from it, and so isn't independent of that hybrid's."], "members": [{"member": "H₂O", "note": "Its own record lists a doubt.", "r²SCAN+rVV10": 1.67, "CCSD(T) on a cluster": 1.84, "HSE06-D3(BJ)": 1.72, "rev-vdW-DF2": 1.67, "RPBE": 2.04, "ωB97M-V": 1.71}, {"member": "none", "r²SCAN+rVV10": 1.45, "CCSD(T) on a cluster": 1.62, "HSE06-D3(BJ)": 1.48, "rev-vdW-DF2": 1.42, "RPBE": 1.72, "ωB97M-V": 1.52}], "agreement": {"margin": 0.03, "all methods but CCSD(T) on a cluster and RPBE": {"on_each_member's_sign": {"agree": 2, "disagree": 0}, "on_each_pair's_order": {"agree": 1, "disagree": 0}}, "all methods": {"on_each_member's_sign": {"agree": 2, "disagree": 0}, "on_each_pair's_order": {"agree": 1, "disagree": 0}}, "HSE06-D3(BJ) against r²SCAN+rVV10": {"on_each_member's_sign": {"agree": 2, "disagree": 0}, "on_each_pair's_order": {"agree": 1, "disagree": 0}, "mean_difference": 0.04, "mean_absolute_difference_as_percent_of_the_mean_size": 2.6, "mean_absolute_difference_in_changes_between_members_as_percent_of_their_mean_size": 9.1}, "rev-vdW-DF2 against r²SCAN+rVV10": {"on_each_member's_sign": {"agree": 2, "disagree": 0}, "on_each_pair's_order": {"agree": 1, "disagree": 0}, "mean_difference": -0.015, "mean_absolute_difference_as_percent_of_the_mean_size": 1.0, "mean_absolute_difference_in_changes_between_members_as_percent_of_their_mean_size": 13.6}, "ωB97M-V against r²SCAN+rVV10": {"on_each_member's_sign": {"agree": 2, "disagree": 0}, "on_each_pair's_order": {"agree": 1, "disagree": 0}, "mean_difference": 0.055, "mean_absolute_difference_as_percent_of_the_mean_size": 3.5, "mean_absolute_difference_in_changes_between_members_as_percent_of_their_mean_size": 13.6}, "CCSD(T) on a cluster against r²SCAN+rVV10": {"on_each_member's_sign": {"agree": 2, "disagree": 0}, "on_each_pair's_order": {"agree": 1, "disagree": 0}, "mean_difference": 0.17, "mean_absolute_difference_as_percent_of_the_mean_size": 10.9, "mean_absolute_difference_in_changes_between_members_as_percent_of_their_mean_size": 0.0}, "RPBE against r²SCAN+rVV10": {"on_each_member's_sign": {"agree": 2, "disagree": 0}, "on_each_pair's_order": {"agree": 1, "disagree": 0}, "mean_difference": 0.32, "mean_absolute_difference_as_percent_of_the_mean_size": 20.5, "mean_absolute_difference_in_changes_between_members_as_percent_of_their_mean_size": 45.5}}}, {"quantity": "the saddle's energy from the gas, in eV", "methods_and_checks": ["Plane-wave PAW DFT on slabs in the DFT code, with no zero-point terms. A learned potential proposed the structures, r²SCAN+rVV10 converged them, and any other method is a single point on those. Where 17 saddles from the same search were set against experiments, mostly for small molecules on silicon and metals, r²SCAN+rVV10's energy from the gas was off by 0.38 eV on average (70% of their mean size), and too low in 16. Against seven measured activation energies of eliminations from silanes, halodisilanes and germanes in the gas, r²SCAN+rVV10 with zero-point terms was off by 0.18 eV on average (8%), and missed our mark on the changes between like reactions (0.28 eV off, or about 100% of their mean size). On those molecules ωB97M-V (7%) and CCSD(T) (5%) met our marks. The highest step of one atom's removal didn't predict the measured activation energies of eight whole etches of Si and SiO₂, and missed our mark. Three of those, all by halogens or their atoms, had a stage for which no path to a stable product was found, and the other five were off by 0.8 eV on average (about 80%). RPBE has no dispersion term, so can put a state that dispersion binds, as it does a large adsorbed molecule, far too high. The methods' agreement is therefore also counted without it. A value “on a cluster” is a hybrid's on the slab, corrected to the named method on a cluster that is cut from it, and so isn't independent of that hybrid's."], "members": [{"member": "H₂O", "note": "Its own record lists a doubt.", "r²SCAN+rVV10": 0.28, "CCSD(T) on a cluster": 0.59, "HSE06-D3(BJ)": 0.38, "rev-vdW-DF2": 0.35, "RPBE": 1.4, "ωB97M-V": 0.46}, {"member": "none", "r²SCAN+rVV10": 0.79, "CCSD(T) on a cluster": 1.02, "HSE06-D3(BJ)": 0.85, "rev-vdW-DF2": 0.8, "RPBE": 1.41, "ωB97M-V": 0.91}], "agreement": {"margin": 0.03, "all methods but CCSD(T) on a cluster and RPBE": {"on_each_member's_sign": {"agree": 2, "disagree": 0}, "on_each_pair's_order": {"agree": 1, "disagree": 0}}, "all methods": {"on_each_member's_sign": {"agree": 2, "disagree": 0}, "on_each_pair's_order": {"agree": 0, "disagree": 0, "too_close_to_tell": 1}}, "HSE06-D3(BJ) against r²SCAN+rVV10": {"on_each_member's_sign": {"agree": 2, "disagree": 0}, "on_each_pair's_order": {"agree": 1, "disagree": 0}, "mean_difference": 0.08, "mean_absolute_difference_as_percent_of_the_mean_size": 15.0, "mean_absolute_difference_in_changes_between_members_as_percent_of_their_mean_size": 7.8}, "rev-vdW-DF2 against r²SCAN+rVV10": {"on_each_member's_sign": {"agree": 2, "disagree": 0}, "on_each_pair's_order": {"agree": 1, "disagree": 0}, "mean_difference": 0.04, "mean_absolute_difference_as_percent_of_the_mean_size": 7.5, "mean_absolute_difference_in_changes_between_members_as_percent_of_their_mean_size": 11.8}, "ωB97M-V against r²SCAN+rVV10": {"on_each_member's_sign": {"agree": 2, "disagree": 0}, "on_each_pair's_order": {"agree": 1, "disagree": 0}, "mean_difference": 0.15, "mean_absolute_difference_as_percent_of_the_mean_size": 28.0, "mean_absolute_difference_in_changes_between_members_as_percent_of_their_mean_size": 11.8}, "CCSD(T) on a cluster against r²SCAN+rVV10": {"on_each_member's_sign": {"agree": 2, "disagree": 0}, "on_each_pair's_order": {"agree": 1, "disagree": 0}, "mean_difference": 0.27, "mean_absolute_difference_as_percent_of_the_mean_size": 50.5, "mean_absolute_difference_in_changes_between_members_as_percent_of_their_mean_size": 15.7}, "RPBE against r²SCAN+rVV10": {"on_each_member's_sign": {"agree": 2, "disagree": 0}, "on_each_pair's_order": {"agree": 0, "disagree": 0, "too_close_to_tell": 1}, "mean_difference": 0.87, "mean_absolute_difference_as_percent_of_the_mean_size": 162.6, "mean_absolute_difference_in_changes_between_members_as_percent_of_their_mean_size": 98.0}}}, {"quantity": "the adsorption energy, in eV", "methods_and_checks": ["Plane-wave PAW DFT on slabs in the DFT code, with no zero-point terms. A learned potential proposed the structures, r²SCAN+rVV10 converged them, and any other method is a single point on those. Where 17 saddles from the same search were set against experiments, mostly for small molecules on silicon and metals, r²SCAN+rVV10's energy from the gas was off by 0.38 eV on average (70% of their mean size), and too low in 16. Against seven measured activation energies of eliminations from silanes, halodisilanes and germanes in the gas, r²SCAN+rVV10 with zero-point terms was off by 0.18 eV on average (8%), and missed our mark on the changes between like reactions (0.28 eV off, or about 100% of their mean size). On those molecules ωB97M-V (7%) and CCSD(T) (5%) met our marks. The highest step of one atom's removal didn't predict the measured activation energies of eight whole etches of Si and SiO₂, and missed our mark. Three of those, all by halogens or their atoms, had a stage for which no path to a stable product was found, and the other five were off by 0.8 eV on average (about 80%). RPBE has no dispersion term, so can put a state that dispersion binds, as it does a large adsorbed molecule, far too high. The methods' agreement is therefore also counted without it. A value “on a cluster” is a hybrid's on the slab, corrected to the named method on a cluster that is cut from it, and so isn't independent of that hybrid's."], "members": [{"member": "H₂O", "note": "Its own record lists a doubt.", "r²SCAN+rVV10": -1.39, "CCSD(T) on a cluster": -1.25, "HSE06-D3(BJ)": -1.33, "rev-vdW-DF2": -1.31, "RPBE": -0.65, "ωB97M-V": -1.25}, {"member": "none", "r²SCAN+rVV10": -0.66, "CCSD(T) on a cluster": -0.6, "HSE06-D3(BJ)": -0.63, "rev-vdW-DF2": -0.62, "RPBE": -0.31, "ωB97M-V": -0.61}], "agreement": {"margin": 0.03, "all methods but CCSD(T) on a cluster and RPBE": {"on_each_member's_sign": {"agree": 2, "disagree": 0}, "on_each_pair's_order": {"agree": 1, "disagree": 0}}, "all methods": {"on_each_member's_sign": {"agree": 2, "disagree": 0}, "on_each_pair's_order": {"agree": 1, "disagree": 0}}, "HSE06-D3(BJ) against r²SCAN+rVV10": {"on_each_member's_sign": {"agree": 2, "disagree": 0}, "on_each_pair's_order": {"agree": 1, "disagree": 0}, "mean_difference": 0.045, "mean_absolute_difference_as_percent_of_the_mean_size": 4.4, "mean_absolute_difference_in_changes_between_members_as_percent_of_their_mean_size": 4.1}, "rev-vdW-DF2 against r²SCAN+rVV10": {"on_each_member's_sign": {"agree": 2, "disagree": 0}, "on_each_pair's_order": {"agree": 1, "disagree": 0}, "mean_difference": 0.06, "mean_absolute_difference_as_percent_of_the_mean_size": 5.9, "mean_absolute_difference_in_changes_between_members_as_percent_of_their_mean_size": 5.5}, "ωB97M-V against r²SCAN+rVV10": {"on_each_member's_sign": {"agree": 2, "disagree": 0}, "on_each_pair's_order": {"agree": 1, "disagree": 0}, "mean_difference": 0.095, "mean_absolute_difference_as_percent_of_the_mean_size": 9.3, "mean_absolute_difference_in_changes_between_members_as_percent_of_their_mean_size": 12.3}, "CCSD(T) on a cluster against r²SCAN+rVV10": {"on_each_member's_sign": {"agree": 2, "disagree": 0}, "on_each_pair's_order": {"agree": 1, "disagree": 0}, "mean_difference": 0.1, "mean_absolute_difference_as_percent_of_the_mean_size": 9.8, "mean_absolute_difference_in_changes_between_members_as_percent_of_their_mean_size": 11.0}, "RPBE against r²SCAN+rVV10": {"on_each_member's_sign": {"agree": 2, "disagree": 0}, "on_each_pair's_order": {"agree": 1, "disagree": 0}, "mean_difference": 0.545, "mean_absolute_difference_as_percent_of_the_mean_size": 53.2, "mean_absolute_difference_in_changes_between_members_as_percent_of_their_mean_size": 53.4}}}, {"quantity": "the reaction energy, in eV", "methods_and_checks": ["Plane-wave PAW DFT on slabs in the DFT code, with no zero-point terms. A learned potential proposed the structures, r²SCAN+rVV10 converged them, and any other method is a single point on those. Where 17 saddles from the same search were set against experiments, mostly for small molecules on silicon and metals, r²SCAN+rVV10's energy from the gas was off by 0.38 eV on average (70% of their mean size), and too low in 16. Against seven measured activation energies of eliminations from silanes, halodisilanes and germanes in the gas, r²SCAN+rVV10 with zero-point terms was off by 0.18 eV on average (8%), and missed our mark on the changes between like reactions (0.28 eV off, or about 100% of their mean size). On those molecules ωB97M-V (7%) and CCSD(T) (5%) met our marks. The highest step of one atom's removal didn't predict the measured activation energies of eight whole etches of Si and SiO₂, and missed our mark. Three of those, all by halogens or their atoms, had a stage for which no path to a stable product was found, and the other five were off by 0.8 eV on average (about 80%). RPBE has no dispersion term, so can put a state that dispersion binds, as it does a large adsorbed molecule, far too high. The methods' agreement is therefore also counted without it. A value “on a cluster” is a hybrid's on the slab, corrected to the named method on a cluster that is cut from it, and so isn't independent of that hybrid's. A relay comes back unchanged, so it can't change this energy. Any differences here only show which forms of the surface and the product each case's search found."], "members": [{"member": "H₂O", "note": "Its own record lists a doubt.", "r²SCAN+rVV10": -1.06, "CCSD(T) on a cluster": -1.08, "HSE06-D3(BJ)": -0.9, "rev-vdW-DF2": -0.91, "RPBE": -0.29, "ωB97M-V": -1.16}, {"member": "none", "r²SCAN+rVV10": -1.04, "CCSD(T) on a cluster": -1.03, "HSE06-D3(BJ)": -0.88, "rev-vdW-DF2": -0.89, "RPBE": -0.29, "ωB97M-V": -1.09}], "agreement": {"margin": 0.03, "all methods but CCSD(T) on a cluster and RPBE": {"on_each_member's_sign": {"agree": 2, "disagree": 0}, "on_each_pair's_order": {"agree": 0, "disagree": 0, "too_close_to_tell": 1}}, "all methods": {"on_each_member's_sign": {"agree": 2, "disagree": 0}, "on_each_pair's_order": {"agree": 0, "disagree": 0, "too_close_to_tell": 1}}, "HSE06-D3(BJ) against r²SCAN+rVV10": {"on_each_member's_sign": {"agree": 2, "disagree": 0}, "on_each_pair's_order": {"agree": 0, "disagree": 0, "too_close_to_tell": 1}, "mean_difference": 0.16, "mean_absolute_difference_as_percent_of_the_mean_size": 15.2, "mean_absolute_difference_in_changes_between_members_as_percent_of_their_mean_size": null}, "rev-vdW-DF2 against r²SCAN+rVV10": {"on_each_member's_sign": {"agree": 2, "disagree": 0}, "on_each_pair's_order": {"agree": 0, "disagree": 0, "too_close_to_tell": 1}, "mean_difference": 0.15, "mean_absolute_difference_as_percent_of_the_mean_size": 14.3, "mean_absolute_difference_in_changes_between_members_as_percent_of_their_mean_size": null}, "ωB97M-V against r²SCAN+rVV10": {"on_each_member's_sign": {"agree": 2, "disagree": 0}, "on_each_pair's_order": {"agree": 0, "disagree": 0, "too_close_to_tell": 1}, "mean_difference": -0.075, "mean_absolute_difference_as_percent_of_the_mean_size": 7.1, "mean_absolute_difference_in_changes_between_members_as_percent_of_their_mean_size": null}, "CCSD(T) on a cluster against r²SCAN+rVV10": {"on_each_member's_sign": {"agree": 2, "disagree": 0}, "on_each_pair's_order": {"agree": 0, "disagree": 0, "too_close_to_tell": 1}, "mean_difference": -0.005, "mean_absolute_difference_as_percent_of_the_mean_size": 1.4, "mean_absolute_difference_in_changes_between_members_as_percent_of_their_mean_size": null}, "RPBE against r²SCAN+rVV10": {"on_each_member's_sign": {"agree": 2, "disagree": 0}, "on_each_pair's_order": {"agree": 0, "disagree": 0, "too_close_to_tell": 1}, "mean_difference": 0.76, "mean_absolute_difference_as_percent_of_the_mean_size": 72.4, "mean_absolute_difference_in_changes_between_members_as_percent_of_their_mean_size": null}}}]}